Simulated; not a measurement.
{"series": "on several surfaces: first AlMe₂Cl monomer binds at X–H and loses Me as CH₄; and in this step O₃ enters a C–H bond of the grafted group's Me", "what_changes": "the surface", "about": "These values are gathered from the members' own records, and the series may have further members that aren't given here. A pair of members is compared in the methods that have both. The methods disagree on it if two put it in opposite orders, each by more than any stated margin, and it's otherwise too close to tell if one is within that margin. Signs are counted likewise. A percentage is null where the mean size is within the margin. Agreement between methods doesn't show that they're right.", "quantities": [{"quantity": "the barrier from the lowest earlier minimum on the surface to the saddle, in eV", "methods_and_checks": ["Plane-wave PAW DFT on slabs in the DFT code, with no zero-point terms. A learned potential proposed the structures, r²SCAN+rVV10 converged them, and any other method is a single point on those. This sort of step hasn't been checked against measurements. Where 17 of our saddles' energies from the gas were set against experiments, mostly for small molecules on silicon and metals, r²SCAN+rVV10 was off by 0.38 eV on average (70% of their mean size), and too low in 16. On the same structures the error was 0.30 eV (55%) in rev-vdW-DF2, 0.28 eV (51%) in RPBE. RPBE has no dispersion term, so can put a state that dispersion binds, as it does a large adsorbed molecule, far too high. The methods' agreement is therefore also counted without it."], "members": [{"member": "hydroxylated α-Al₂O₃(0001), with 15.3 bridging OH per nm²", "note": "Its own record lists a doubt.", "r²SCAN+rVV10": 0.33, "HSE06-D3(BJ)": 0.19, "rev-vdW-DF2": 0.55, "RPBE": 0.56}, {"member": "α-cristobalite SiO₂(101) with 4.9 single silanols per nm²", "note": "Its own record lists a doubt. Its saddle is very loose, or another motion's.", "r²SCAN+rVV10": 0.45, "HSE06-D3(BJ)": 0.55, "rev-vdW-DF2": 0.72, "RPBE": 0.65}], "agreement": {"margin": 0.03, "all methods but RPBE": {"on_each_member's_sign": {"agree": 2, "disagree": 0}, "on_each_pair's_order": {"agree": 1, "disagree": 0}}, "all methods": {"on_each_member's_sign": {"agree": 2, "disagree": 0}, "on_each_pair's_order": {"agree": 1, "disagree": 0}}, "HSE06-D3(BJ) against r²SCAN+rVV10": {"on_each_member's_sign": {"agree": 2, "disagree": 0}, "on_each_pair's_order": {"agree": 1, "disagree": 0}, "mean_difference": -0.02, "mean_absolute_difference_as_percent_of_the_mean_size": 30.8, "mean_absolute_difference_in_changes_between_members_as_percent_of_their_mean_size": 200.0}, "rev-vdW-DF2 against r²SCAN+rVV10": {"on_each_member's_sign": {"agree": 2, "disagree": 0}, "on_each_pair's_order": {"agree": 1, "disagree": 0}, "mean_difference": 0.245, "mean_absolute_difference_as_percent_of_the_mean_size": 62.8, "mean_absolute_difference_in_changes_between_members_as_percent_of_their_mean_size": 41.7}, "RPBE against r²SCAN+rVV10": {"on_each_member's_sign": {"agree": 2, "disagree": 0}, "on_each_pair's_order": {"agree": 1, "disagree": 0}, "mean_difference": 0.215, "mean_absolute_difference_as_percent_of_the_mean_size": 55.1, "mean_absolute_difference_in_changes_between_members_as_percent_of_their_mean_size": 25.0}}}, {"quantity": "the largest rise on the whole way from the reactants to the products, any desorption included, in eV", "methods_and_checks": ["Plane-wave PAW DFT on slabs in the DFT code, with no zero-point terms. A learned potential proposed the structures, r²SCAN+rVV10 converged them, and any other method is a single point on those. This sort of step hasn't been checked against measurements. Where 17 of our saddles' energies from the gas were set against experiments, mostly for small molecules on silicon and metals, r²SCAN+rVV10 was off by 0.38 eV on average (70% of their mean size), and too low in 16. On the same structures the error was 0.30 eV (55%) in rev-vdW-DF2, 0.28 eV (51%) in RPBE. RPBE has no dispersion term, so can put a state that dispersion binds, as it does a large adsorbed molecule, far too high. The methods' agreement is therefore also counted without it."], "members": [{"member": "hydroxylated α-Al₂O₃(0001), with 15.3 bridging OH per nm²", "note": "Its own record lists a doubt.", "r²SCAN+rVV10": 0.33, "HSE06-D3(BJ)": 0.19, "rev-vdW-DF2": 0.55, "RPBE": 0.66}, {"member": "α-cristobalite SiO₂(101) with 4.9 single silanols per nm²", "note": "Its own record lists a doubt. Its saddle is very loose, or another motion's.", "r²SCAN+rVV10": 0.45, "HSE06-D3(BJ)": 0.55, "rev-vdW-DF2": 0.72, "RPBE": 0.69}], "agreement": {"margin": 0.03, "all methods but RPBE": {"on_each_member's_sign": {"agree": 2, "disagree": 0}, "on_each_pair's_order": {"agree": 1, "disagree": 0}}, "all methods": {"on_each_member's_sign": {"agree": 2, "disagree": 0}, "on_each_pair's_order": {"agree": 0, "disagree": 0, "too_close_to_tell": 1}}, "HSE06-D3(BJ) against r²SCAN+rVV10": {"on_each_member's_sign": {"agree": 2, "disagree": 0}, "on_each_pair's_order": {"agree": 1, "disagree": 0}, "mean_difference": -0.02, "mean_absolute_difference_as_percent_of_the_mean_size": 30.8, "mean_absolute_difference_in_changes_between_members_as_percent_of_their_mean_size": 200.0}, "rev-vdW-DF2 against r²SCAN+rVV10": {"on_each_member's_sign": {"agree": 2, "disagree": 0}, "on_each_pair's_order": {"agree": 1, "disagree": 0}, "mean_difference": 0.245, "mean_absolute_difference_as_percent_of_the_mean_size": 62.8, "mean_absolute_difference_in_changes_between_members_as_percent_of_their_mean_size": 41.7}, "RPBE against r²SCAN+rVV10": {"on_each_member's_sign": {"agree": 2, "disagree": 0}, "on_each_pair's_order": {"agree": 0, "disagree": 0, "too_close_to_tell": 1}, "mean_difference": 0.285, "mean_absolute_difference_as_percent_of_the_mean_size": 73.1, "mean_absolute_difference_in_changes_between_members_as_percent_of_their_mean_size": 75.0}}}, {"quantity": "the saddle's energy from the gas, in eV", "methods_and_checks": ["Plane-wave PAW DFT on slabs in the DFT code, with no zero-point terms. A learned potential proposed the structures, r²SCAN+rVV10 converged them, and any other method is a single point on those. This sort of step hasn't been checked against measurements. Where 17 of our saddles' energies from the gas were set against experiments, mostly for small molecules on silicon and metals, r²SCAN+rVV10 was off by 0.38 eV on average (70% of their mean size), and too low in 16. On the same structures the error was 0.30 eV (55%) in rev-vdW-DF2, 0.28 eV (51%) in RPBE. RPBE has no dispersion term, so can put a state that dispersion binds, as it does a large adsorbed molecule, far too high. The methods' agreement is therefore also counted without it."], "members": [{"member": "hydroxylated α-Al₂O₃(0001), with 15.3 bridging OH per nm²", "note": "Its own record lists a doubt.", "r²SCAN+rVV10": -0.2, "HSE06-D3(BJ)": 0.08, "rev-vdW-DF2": 0.07, "RPBE": 0.66}, {"member": "α-cristobalite SiO₂(101) with 4.9 single silanols per nm²", "note": "Its own record lists a doubt. Its saddle is very loose, or another motion's.", "r²SCAN+rVV10": 0.03, "HSE06-D3(BJ)": 0.25, "rev-vdW-DF2": 0.38, "RPBE": 0.69}], "agreement": {"margin": 0.03, "all methods but RPBE": {"on_each_member's_sign": {"agree": 0, "disagree": 1, "too_close_to_tell": 1}, "on_each_pair's_order": {"agree": 1, "disagree": 0}}, "all methods": {"on_each_member's_sign": {"agree": 0, "disagree": 1, "too_close_to_tell": 1}, "on_each_pair's_order": {"agree": 0, "disagree": 0, "too_close_to_tell": 1}}, "HSE06-D3(BJ) against r²SCAN+rVV10": {"on_each_member's_sign": {"agree": 0, "disagree": 1, "too_close_to_tell": 1}, "on_each_pair's_order": {"agree": 1, "disagree": 0}, "mean_difference": 0.25, "mean_absolute_difference_as_percent_of_the_mean_size": 217.4, "mean_absolute_difference_in_changes_between_members_as_percent_of_their_mean_size": 26.1}, "rev-vdW-DF2 against r²SCAN+rVV10": {"on_each_member's_sign": {"agree": 0, "disagree": 1, "too_close_to_tell": 1}, "on_each_pair's_order": {"agree": 1, "disagree": 0}, "mean_difference": 0.31, "mean_absolute_difference_as_percent_of_the_mean_size": 269.6, "mean_absolute_difference_in_changes_between_members_as_percent_of_their_mean_size": 34.8}, "RPBE against r²SCAN+rVV10": {"on_each_member's_sign": {"agree": 0, "disagree": 1, "too_close_to_tell": 1}, "on_each_pair's_order": {"agree": 0, "disagree": 0, "too_close_to_tell": 1}, "mean_difference": 0.76, "mean_absolute_difference_as_percent_of_the_mean_size": 660.9, "mean_absolute_difference_in_changes_between_members_as_percent_of_their_mean_size": 87.0}}}, {"quantity": "the adsorption energy, in eV", "methods_and_checks": ["Plane-wave PAW DFT on slabs in the DFT code, with no zero-point terms. A learned potential proposed the structures, r²SCAN+rVV10 converged them, and any other method is a single point on those. This sort of step hasn't been checked against measurements. Where 17 of our saddles' energies from the gas were set against experiments, mostly for small molecules on silicon and metals, r²SCAN+rVV10 was off by 0.38 eV on average (70% of their mean size), and too low in 16. On the same structures the error was 0.30 eV (55%) in rev-vdW-DF2, 0.28 eV (51%) in RPBE. RPBE has no dispersion term, so can put a state that dispersion binds, as it does a large adsorbed molecule, far too high. The methods' agreement is therefore also counted without it."], "members": [{"member": "hydroxylated α-Al₂O₃(0001), with 15.3 bridging OH per nm²", "note": "Its own record lists a doubt.", "r²SCAN+rVV10": -0.53, "HSE06-D3(BJ)": -0.11, "rev-vdW-DF2": -0.47, "RPBE": 0.11}, {"member": "α-cristobalite SiO₂(101) with 4.9 single silanols per nm²", "note": "Its own record lists a doubt.", "r²SCAN+rVV10": -0.42, "HSE06-D3(BJ)": -0.3, "rev-vdW-DF2": -0.34, "RPBE": 0.05}], "agreement": {"margin": 0.03, "all methods but RPBE": {"on_each_member's_sign": {"agree": 2, "disagree": 0}, "on_each_pair's_order": {"agree": 0, "disagree": 1}}, "all methods": {"on_each_member's_sign": {"agree": 0, "disagree": 2}, "on_each_pair's_order": {"agree": 0, "disagree": 1}}, "HSE06-D3(BJ) against r²SCAN+rVV10": {"on_each_member's_sign": {"agree": 2, "disagree": 0}, "on_each_pair's_order": {"agree": 0, "disagree": 1}, "mean_difference": 0.27, "mean_absolute_difference_as_percent_of_the_mean_size": 56.8, "mean_absolute_difference_in_changes_between_members_as_percent_of_their_mean_size": 272.7}, "rev-vdW-DF2 against r²SCAN+rVV10": {"on_each_member's_sign": {"agree": 2, "disagree": 0}, "on_each_pair's_order": {"agree": 1, "disagree": 0}, "mean_difference": 0.07, "mean_absolute_difference_as_percent_of_the_mean_size": 14.7, "mean_absolute_difference_in_changes_between_members_as_percent_of_their_mean_size": 18.2}, "RPBE against r²SCAN+rVV10": {"on_each_member's_sign": {"agree": 0, "disagree": 2}, "on_each_pair's_order": {"agree": 0, "disagree": 1}, "mean_difference": 0.555, "mean_absolute_difference_as_percent_of_the_mean_size": 116.8, "mean_absolute_difference_in_changes_between_members_as_percent_of_their_mean_size": 154.5}}}, {"quantity": "the reaction energy, in eV", "methods_and_checks": ["Plane-wave PAW DFT on slabs in the DFT code, with no zero-point terms. A learned potential proposed the structures, r²SCAN+rVV10 converged them, and any other method is a single point on those. This sort of step hasn't been checked against measurements. Where 17 of our saddles' energies from the gas were set against experiments, mostly for small molecules on silicon and metals, r²SCAN+rVV10 was off by 0.38 eV on average (70% of their mean size), and too low in 16. On the same structures the error was 0.30 eV (55%) in rev-vdW-DF2, 0.28 eV (51%) in RPBE. RPBE has no dispersion term, so can put a state that dispersion binds, as it does a large adsorbed molecule, far too high. The methods' agreement is therefore also counted without it."], "members": [{"member": "hydroxylated α-Al₂O₃(0001), with 15.3 bridging OH per nm²", "note": "Its own record lists a doubt.", "r²SCAN+rVV10": -2.3, "HSE06-D3(BJ)": -2.32, "rev-vdW-DF2": -2.09, "RPBE": -1.35}, {"member": "α-cristobalite SiO₂(101) with 4.9 single silanols per nm²", "note": "Its own record lists a doubt.", "r²SCAN+rVV10": -2.33, "HSE06-D3(BJ)": -2.31, "rev-vdW-DF2": -2.1, "RPBE": -1.41}], "agreement": {"margin": 0.03, "all methods but RPBE": {"on_each_member's_sign": {"agree": 2, "disagree": 0}, "on_each_pair's_order": {"agree": 0, "disagree": 0, "too_close_to_tell": 1}}, "all methods": {"on_each_member's_sign": {"agree": 2, "disagree": 0}, "on_each_pair's_order": {"agree": 0, "disagree": 0, "too_close_to_tell": 1}}, "HSE06-D3(BJ) against r²SCAN+rVV10": {"on_each_member's_sign": {"agree": 2, "disagree": 0}, "on_each_pair's_order": {"agree": 0, "disagree": 0, "too_close_to_tell": 1}, "mean_difference": 0.0, "mean_absolute_difference_as_percent_of_the_mean_size": 0.9, "mean_absolute_difference_in_changes_between_members_as_percent_of_their_mean_size": 133.3}, "rev-vdW-DF2 against r²SCAN+rVV10": {"on_each_member's_sign": {"agree": 2, "disagree": 0}, "on_each_pair's_order": {"agree": 0, "disagree": 0, "too_close_to_tell": 1}, "mean_difference": 0.22, "mean_absolute_difference_as_percent_of_the_mean_size": 9.5, "mean_absolute_difference_in_changes_between_members_as_percent_of_their_mean_size": 66.7}, "RPBE against r²SCAN+rVV10": {"on_each_member's_sign": {"agree": 2, "disagree": 0}, "on_each_pair's_order": {"agree": 0, "disagree": 0, "too_close_to_tell": 1}, "mean_difference": 0.935, "mean_absolute_difference_as_percent_of_the_mean_size": 40.4, "mean_absolute_difference_in_changes_between_members_as_percent_of_their_mean_size": 100.0}}}]}